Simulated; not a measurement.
{"film": "amorphous Ga–Zn oxide (Ga:Zn = 1:5)", "defect": "one H in an oxygen vacancy", "method": "Plane-wave PAW DFT in VASP 6.6.1, with the potentials In_d, Ga_d_GW, Zn, O and H, at 450 eV, in a periodic amorphous cell of about 72 metal atoms, made self-consistent at the one k-point (¼, ¼, ¼). Each run begins with a rough one in PBEsol, which in a charged cell gives a BRMIX warning, as it starts from neutral atoms. Every run is a single point at a structure that r²SCAN relaxed in our DFT code, in a cell that a learned potential had quenched. A defect's structure is a minimum from a search about one site. It needn't be the lowest there, nor its charge the stable one. The cell has one defect for about 100 O, and a uniform background cancels any charge. Its O are matched to the perfect film's by the least movement, which also names any vacant site, and a distance from the defect is from the nearest of that site and its H. r²SCAN and LAK are meta-GGAs, and HSE06 is a screened hybrid. A quadrupole coupling, as NMR sees it, is C_Q = eQV_zz/h, where V_zz is the largest principal value in size of the electric field gradient at the nucleus, with the atoms at rest and no spin. η is that tensor's asymmetry, from 0 to 1, and near 1 the sign of C_Q means little. Q is 2.85783 for ²H, −25.58 for ¹⁷O, 772 for ¹¹⁵In, 107 for ⁷¹Ga and 122 for ⁶⁷Zn, in mb (Pyykkö, Mol. Phys. 116, 1328, 2018), the last good to 8%. The cores are frozen, so their polarisation is left out. The atoms described are any H, any hydroxyl's O, the nearest metal to any H on metal and, where electrons are trapped, the nearby metal or pair of metals whose spheres gain most s electrons in r²SCAN. Beside an H, those must also match the metals that hold the electrons in our DFT code. If that leaves no O or no metal, the most changed one is added, which is that within 4 Å whose 1s level the defect moves most, up or down. In, Ga and Zn count as bonded to O within 2.65, 2.35 and 2.5 Å, and to H within 2.45, 2.2 and 2.25, and H to O within 1.3.", "film's_making": "The film is modelled by 7 cubic, periodic and stoichiometric cells of 150 atoms, with no surface and no hydrogen of their own. A learned potential cooled each from a melt, at 30 K/ps from 1,900 to 700 K, at no pressure. Most compositions were cooled more slowly, but those like this one then tend to crystallise. 1 more of this film's cells was dropped for beginning to crystallise. r²SCAN relaxed the cells to zero pressure, though a cube keeps a shear stress of about 1 GPa, and aged them: it put a vacancy (neutral, and +2) or a proton at each O, or a hydride beside each metal atom, relaxed, undid that and relaxed again, and kept any form that was over 0.04 eV lower with no O–O or metal–metal bond. A wider search can still find lower ones. A sputtered or ALD film isn't made so, and its structure may differ.", "known_errors": "Against PySCF's r²SCAN with all electrons in 11 small molecules, the gradients at In, Ga and Zn were on average 10 to 12% too small with the usual potentials, and 2 to 4% with semicore ones, which free the next s and p shells. With either they were about 4% too small at O, and 3% too large at H. In four cells of amorphous InGaZnO₄, semicore potentials raised In's by 10%, Ga's by 9% and Zn's by 4%. No value here is corrected for that. In five defects' cells with the usual potentials, a cutoff of 600 eV or four k-points moved an element's in r²SCAN by under 1% on average. No larger cell was tried, and no second code has repeated a film.", "lab_check": "Against seven measured couplings of Zn, Ga and O in crystalline oxides and hydroxides, r²SCAN's median miss was 20%, which misses our bar of 15%, LAK's 20% and HSE06's 18%. r²SCAN's were 20 to 26% too small at three Ga, 43% at the one Zn, and up to 17% too large at three O. With semicore potentials, which we tried afterwards, its median miss was 18%. We found none at In or H, or in a film.", "series": "Quadrupole couplings: single H atoms in oxygen vacancies in amorphous Ga–Zn oxide (Ga:Zn = 1:5)", "cell": {"name": "cell 2, site 83", "atoms_with_no_defect": "Ga12 Zn60 O78", "side_Å": 12.43, "film's_density_g/cm³": 5.27}, "charge": "−1", "hydrogen_is": "H on metal", "metals_about_the_vacant_site_in_the_perfect_film": "GaZn2", "atoms_within_4_Å_of_the_defect_or_described_below,_by_their_numbers_in_this_cell,_xyz_in_Å": "the vacant site: 0.26 0.06 -0.46; H 149: 0.00 0.00 0.00; Zn 32: -0.60 -1.49 -0.45; Zn 28: 0.81 0.04 1.55; Zn 37: 2.32 1.78 -0.09; O 73: 2.93 0.16 -1.02; Zn 48: 2.40 -1.65 -0.41; O 90: 1.49 2.24 -1.85; O 140: -1.46 2.20 1.20; O 80: 0.90 -2.73 -0.96; O 99: 2.26 -1.17 1.44; Ga 3: 2.04 0.65 -2.72; O 115: -1.18 -2.41 1.30; O 121: -0.51 0.00 2.95; O 95: 0.36 0.21 -3.56; O 116: -2.05 -1.62 -1.79; O 87: 1.97 1.76 1.80; Zn 52: -2.05 -1.10 2.42; O 92: -3.41 -0.23 0.90; Ga 9: -3.12 1.63 0.61; Zn 15: -1.21 1.81 3.10; O 88: -3.37 1.76 -1.20; Zn 67: 3.44 -0.75 -4.09", "about_this_form": ["A wider search in r²SCAN has since found a lower form at this site and charge.", "Its H is bonded as at charge +1, and metals nearby trap the two further electrons. Except in Ga-rich films with no In, such forms nearly always lie over their site's form at +1 in HSE06, even with the Fermi level at the conduction edge."], "nuclei": [{"nucleus": "²H of atom 149", "is": "an H on metal", "neighbours_(and_how_many_O_each_metal_has)": "Zn at 1.67 Å (3 O), Zn at 1.74 Å (3 O); nearest O at 2.90 and 2.92 Å", "C_Q_MHz": {"r²SCAN": 0.05, "LAK": 0.051, "HSE06": 0.052}, "η": {"r²SCAN": 0.56, "LAK": 0.55, "HSE06": 0.57}}, {"nucleus": "¹⁷O of atom 90", "is": "the most changed O within 4 Å", "neighbours_(and_how_many_O_each_metal_has)": "Ga at 1.90 Å (3 O), Zn at 2.00 Å (4 O), Zn at 2.00 Å (4 O), Zn at 2.03 Å (4 O)", "from_the_defect_Å": 2.86, "in_the_perfect_film": "Ga at 1.89 Å (4 O), Zn at 1.89 Å (3 O), Zn at 2.01 Å (4 O), Zn at 2.06 Å (4 O)", "moved_from_there_Å": 0.28, "in_the_perfect_film_in_r²SCAN": {"C_Q_MHz": 2.19, "η": 0.7}, "C_Q_MHz": {"r²SCAN": -2.85, "LAK": -2.76, "HSE06": -2.89}, "η": {"r²SCAN": 0.55, "LAK": 0.55, "HSE06": 0.53}}, {"nucleus": "⁶⁷Zn of atom 32", "is": "the nearest metal to an H on metal", "neighbours": "O at 1.98, 2.00 and 2.06 Å; H at 1.67 Å; nearest metal Zn at 2.88 Å", "from_the_defect_Å": 1.67, "in_the_perfect_film": "O at 1.93, 1.97, 1.99 and 2.04 Å; nearest metal Ga at 2.97 Å", "moved_from_there_Å": 0.23, "in_the_perfect_film_in_r²SCAN": {"C_Q_MHz": 9.6, "η": 0.25}, "C_Q_MHz": {"r²SCAN": 10.8, "LAK": 11.0, "HSE06": 11.2}, "η": {"r²SCAN": 0.63, "LAK": 0.67, "HSE06": 0.69}}, {"nucleus": "⁷¹Ga of atom 3", "is": "a metal with a share of the trapped electrons", "neighbours": "O at 1.90, 1.93 and 1.97 Å; nearest metal Zn at 2.41 Å", "from_the_defect_Å": 2.93, "in_the_perfect_film": "O at 1.83, 1.84, 1.84 and 1.89 Å; nearest metal Zn at 2.96 Å", "moved_from_there_Å": 1.18, "s_electrons_gained_in_r²SCAN": 0.13, "in_the_perfect_film_in_r²SCAN": {"C_Q_MHz": -13.5, "η": 0.99}, "C_Q_MHz": {"r²SCAN": 36.0, "LAK": 36.4, "HSE06": 36.9}, "η": {"r²SCAN": 0.48, "LAK": 0.53, "HSE06": 0.52}}, {"nucleus": "⁶⁷Zn of atom 67", "is": "a metal with a share of the trapped electrons", "neighbours": "O at 1.99, 1.99 and 2.04 Å; nearest metal Ga at 2.41 Å", "from_the_defect_Å": 4.89, "in_the_perfect_film": "O at 1.90, 1.99, 2.00 and 2.01 Å; nearest metal Ga at 3.07 Å", "moved_from_there_Å": 0.26, "s_electrons_gained_in_r²SCAN": 0.1, "in_the_perfect_film_in_r²SCAN": {"C_Q_MHz": -17.1, "η": 0.32}, "C_Q_MHz": {"r²SCAN": -12.6, "LAK": -13.6, "HSE06": -14.3}, "η": {"r²SCAN": 0.64, "LAK": 0.58, "HSE06": 0.56}}], "other_atoms_within_4_Å": {"columns": "the atom (and its neighbours), its distance from the defect in Å, C_Q in MHz in the perfect film in r²SCAN, the same here in r²SCAN, LAK and HSE06, and η here in r²SCAN", "rows": ["Zn 28 (3 O and 1 H, was 4 O) 1.74 -23.4 -23.0 -23.1 -23.8 0.44", "Zn 37 (4 O, was 3 O) 2.71 49.5 29.7 30.1 30.0 0.65", "O 73 (GaZn3, was GaZn2) 2.72 4.10 2.48 2.44 2.60 0.30", "Zn 48 (4 O) 2.73 20.1 21.9 22.0 22.5 0.41", "O 140 (GaZn2) 2.90 4.63 4.55 -4.25 4.67 0.95", "O 80 (GaZn2) 2.90 3.46 3.91 3.66 4.02 0.85", "O 99 (Zn3) 2.92 3.07 3.07 2.78 3.21 0.62", "O 115 (Zn4) 2.99 -1.82 -1.59 -1.53 -1.64 0.78", "O 121 (Zn4) 3.00 -1.32 1.29 1.18 1.33 0.64", "O 95 (Ga2Zn) 3.10 5.34 4.54 4.23 4.74 0.34", "O 116 (Zn4) 3.15 -1.80 -1.77 1.68 -1.84 0.99", "O 87 (GaZn3) 3.20 -3.87 -3.33 -3.20 -3.48 0.47", "Zn 52 (5 O) 3.35 16.6 21.6 22.0 22.2 0.47", "O 92 (GaZn3) 3.54 -2.90 -3.10 -2.96 -3.22 0.36", "Ga 9 (4 O) 3.57 -10.9 10.7 10.7 11.1 0.80", "Zn 15 (4 O) 3.79 -6.6 -4.5 -4.6 -4.8 0.56", "O 88 (GaZn2) 3.99 4.85 4.59 4.26 4.77 0.36"]}, "run_times": ["r²SCAN ground state, with core levels and field gradients, in VASP, 2 runs (150 atoms): 401 to 541 s each on 16 vCPUs (AMD EPYC, Intel Xeon).", "LAK ground state, with core levels and field gradients, in VASP (150 atoms): 455 s on 16 vCPUs (Intel Xeon).", "HSE06 ground state, with core levels and field gradients, in VASP (150 atoms): 2,028 s on 16 vCPUs (AMD EPYC)."]}